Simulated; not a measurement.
{"formula": "Y3Al5O12", "space_group": "Ia-3d", "property": "the optical frequencies, with the atoms that move in each", "method": {"name": "lattice dynamics at Γ, starting from the crystal as relaxed in MS2", "program": "VASP 6.6.1", "run_in": "MS2", "as_run": ["VASP calculated the vibrations at Γ from displacements in MS2, for the relaxed crystal."], "in_general": "The harmonic frequencies at the zone centre of the primitive cell are calculated in the ground state's own method and magnetic order, for a metal or an insulator. They leave out the longitudinal shift, anharmonicity and the rest of the zone, so they can't show that a crystal is stable. Against 15 or more crystals' measurements, r²SCAN's and HSE06's highest frequency was typically 2 or 3% off, more if soft. Our DFT code gives the force constants, or VASP the forces on displaced atoms, from which our own scripts take them. The scripts impose the crystal's symmetry and the acoustic sum rule, and find the modes."}, "notes": ["VASP calculated the vibrations at Γ from displacements in MS2, for the relaxed crystal."], "structure": {"cell": {"a": 11.998}, "sites": [["Y", "24c", 0.125, 0, 0.25], ["Al", "16a", 0, 0, 0], ["Al", "24d", 0.375, 0, 0.25], ["O", "96h", 0.0306, 0.0504, 0.6488]], "relaxed_in": "MS2", "starting_structure": "a measured one from the Crystallography Open Database"}, "values": {"lowest_optical_vibration_at_Γ_in_cm⁻¹": 118, "highest_vibration_at_Γ_without_the_longitudinal_shift_in_cm⁻¹": 861}, "notes_on_the_results": {"notes": ["Optical vibrations at Γ in cm⁻¹, each with the element that has the largest share of its kinetic energy: 118 (×3, 82% Y), 130 (×3, 88% Y), 138 (×3, 94% Y), 139 (×3, 93% Y), 145 (×3, 92% Y), 158 (×3, 62% Y), 158 (×2, 68% Y), 166 (50% Y), 173 (76% Y), 173 (×3, 36% Al), 184 (×3, 71% Y), 212 (×3, 74% Y), 214 (×2, 64% Y), 215 (×3, 38% Al), 217 (×3, 45% Y), 219 (×3, 45% Al), 237 (×3, 49% O), 254 (×2, 40% Al), 254 (×3, 64% O), 257 (×3, 43% Y), 257 (60% O), 275 (×3, 65% Al), 280 (×3, 50% O), 286 (×3, 62% O), 289 (×3, 80% O), 299 (×3, 91% O), 305 (×3, 72% O), 311 (×2, 100% O), 313 (56% O), 323 (×3, 47% Al), 327 (×3, 56% O), 327 (86% O), 332 (×2, 75% O), 334 (×2, 55% Al), 350 (×3, 66% O), 360 (×3, 84% O), 361 (×2, 89% O), 362 (100% O), 365 (×3, 68% O), 366 (×3, 54% O), 373 (×3, 77% O), 380 (×3, 93% O), 382 (×3, 78% O), 385 (86% O), 387 (×3, 60% O), 393 (×2, 82% O), 395 (53% Al), 401 (×3, 93% O), 408 (×3, 81% O), 421 (63% O), 430 (×3, 54% O), 432 (×3, 64% O), 432 (×3, 70% O), 433 (×2, 59% O), 438 (66% O), 439 (×2, 58% O), 443 (×3, 92% O), 450 (×3, 69% Al), 464 (×3, 68% O), 464 (×3, 93% O), 466 (82% Al), 468 (×3, 66% Al), 505 (×3, 91% O), 509 (×3, 55% Al), 510 (69% O), 515 (×2, 89% O), 520 (×2, 81% O), 525 (×2, 82% O), 530 (×3, 93% O), 536 (×3, 96% O), 551 (100% O), 559 (×3, 61% O), 561 (×3, 71% O), 573 (×3, 72% O), 588 (×3, 83% O), 603 (×2, 75% O), 641 (72% O), 684 (×3, 65% O), 696 (×3, 65% O), 696 (×3, 65% O), 701 (×3, 73% O), 709 (×2, 100% O), 723 (×3, 59% O), 724 (×3, 92% O), 726 (×3, 66% O), 749 (×3, 70% O), 750 (×2, 81% O), 755 (99% O), 758 (×2, 63% O), 758 (×2, 54% O), 779 (100% O), 780 (×3, 82% O), 788 (×3, 65% O), 790 (×3, 78% O), 843 (68% O), 856 (×3, 67% O), 861 (59% O). In a polar crystal these are the transverse frequencies.", "Each element's frequency in cm⁻¹, if one of its atoms moved in every primitive cell, all in step, with the other atoms held, as a root mean square over sites and directions: Y 215, Al 489 and O 513. The root mean square of all the frequencies at Γ, with the three acoustic ones as zero, is 474 cm⁻¹."]}, "run_times": {"this_calculation": ["VASP, MS2 forces in one displaced cell for Γ phonons, 11 runs (80 atoms, 3×3×3 k-mesh): 26 to 56 min each on 16 vCPUs, summing to 7.3 h."]}}